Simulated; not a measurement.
{"formula": "MnGaAlSe4", "space_group": "I-4", "property": "magnetic ground state among collinear orders", "method": {"name": "r²SCAN+rVV10", "program": "dft", "known_error": "On insulators without a U in our tests, it told rightly whether a magnet has a net moment or is an antiferromagnet in 124 of 135, missed measured ordered moments by 0.4 μB on average, and gave an order to 9 of 22 that really have none. Its competing phases and elements may have used one too. Put on one zero, their energies agreed within 0.13 meV per atom in nine of ten, but about one magnetic run in fifty ended in another state."}, "notes": ["The moments are spins alone, and a site's is that within a sphere whose radius is about 0.4 of its atom's shortest bond.", "Without a U, the gap in r²SCAN+rVV10 of a compound with moments on an open d shell can be several times too narrow."], "caution": "Some of these results are doubtful; see the notes after them.", "values": {"magnetic_order": "antiferromagnetic", "kind_of_order_is_decided_in_this_method": true, "net_moment_μB_per_formula_unit": 0.0, "site_moments_μB": {"Mn": [4.29, -4.29]}, "list_of_orders": [{"order": "the ground state's order (spins opposed in half of the Mn–Mn pairs at 5.67 Å and half at 6.70 Å)", "energy_meV_per_magnetic_atom": -7.6}, {"order": "spins opposed in all of the Mn–Mn pairs at 5.67 Å and half at 6.70 Å", "energy_meV_per_magnetic_atom": -2.9}, {"order": "spins opposed in none of the Mn–Mn pairs at 5.67 Å and all at 6.70 Å", "energy_meV_per_magnetic_atom": -2.7}, {"order": "parallel spins", "energy_meV_per_magnetic_atom": 0}]}, "structure": {"cell": {"a": 5.668, "c": 10.735}, "sites": [["Mn", "2a", 0, 0, 0], ["Ga", "2b", 0, 0, 0.5], ["Al", "2c", 0, 0.5, 0.25], ["Se", "8g", 0.2343, 0.2471, 0.6352]], "relaxed_in": "r²SCAN+rVV10", "starting_structure": "a calculated one from the Open Quantum Materials Database"}, "ground_state": {"method": "r²SCAN+rVV10", "program": "dft", "energy_above_hull_meV_per_atom": 0}, "notes_on_the_results": {"notes": ["By their coarse meshes of k-points, the list's energies can be several meV off.", "Spins are opposed in half of the Mn–Mn pairs at 5.67 Å and in half at 6.70 Å. The spins form alternating (101) layers, 5.0 Å apart.", "This is the lowest state found from four collinear starts. The list's distances and energies, per Mn, are from rougher runs with fewer k-points, on the structure relaxed from parallel spins. With the full k-points, and relaxed only where that promised a gain, this state lies 7.5 meV per Mn below parallel spins. Relaxing this order promised next to no gain, so its structure is the one to which the parallel start relaxed."]}}